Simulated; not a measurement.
{"formula": "TlSmMo2O8", "space_group": "P4/nnc", "property": "band gap under pressure", "method": {"name": "r²SCAN, from cells of slightly less and more volume with the shape and atoms relaxed, at 0 K", "program": "our DFT code", "known_error": "In our tests of r²SCAN on nine mostly stiff crystals without moments, the gap's dE/d ln V was on average 1.0 eV from the measured one and its dE/dP 7 meV per GPa, though a soft crystal's error per GPa can be many times that; none of those tests used our PAW files with 4f in the core."}, "notes": ["With 4f held in the core, the band edges are those of the other electrons, and the real crystal may have a 4f level between them.", "The slopes leave out spin–orbit coupling, which can change them.", "The remaining notes are on the crystal's structure and ground state.", "Sm is calculated as trivalent, with its 4f electrons held in the core, so their moment and levels are left out. Its PAW file is pslibrary's, regenerated with an added f projector that was set by agreement with VASP.", "Sm's empty 4f level may really lie below the conduction band, and narrow the gap.", "The gap in r²SCAN is usually too narrow, unless a real 4f level lies inside it.", "The ground state's values with spin–orbit coupling are our DFT code's without it, plus the changes that VASP finds in r²SCAN, since our DFT code can't add it with our PAW files that hold 4f electrons in the core."], "values": {"gap_slope_with_pressure_meV_per_GPa": -118, "gap_slope_with_log_volume_eV": 6.38, "least_direct_gap_slope_with_log_volume_eV": 6.45, "hydrostatic_bulk_modulus_GPa": 54.2}, "structure": {"origin_choice": 2, "cell": {"a": 6.256, "c": 9.491}, "sites": [["Tl", "2a", 0.25, 0.25, 0.25], ["Sm", "2b", 0.25, 0.25, 0.75], ["Mo", "4d", 0.25, 0.75, 0], ["O", "16k", 0.0541, 0.636, 0.1116]], "relaxed_in": "r²SCAN", "starting_structure": "a calculated one from the Materials Project"}, "ground_state": {"method": "r²SCAN", "program": "our DFT code", "energy_above_hull_meV_per_atom": 0, "band_gap_eV": 3.76, "band_gap_with_spin_orbit_eV": 3.71, "magnetic_order_without_4f_moments": "none"}, "notes_on_the_results": {"notes": ["With 2% less and more volume (steps of 0.02 in ln V), and the shape and atoms relaxed, the pressure changes by +1.13 and −1.03 GPa, which is a bulk modulus of 54.2 GPa. Each 1% of volume changes a by 0.43% and c by 0.14%.", "The r²SCAN gap changes by −139 meV when squeezed and by +116 meV when stretched, so dE/d ln V is 6.38 eV and dE/dP is −117.7 meV per GPa.", "The least direct gap changes by −139 meV when squeezed and by +119 meV when stretched, so its dE/d ln V is 6.45 eV and its dE/dP is −119.1 meV per GPa."]}, "run_times": {"this_property": ["Our DFT code, r²SCAN relaxation in a fixed cell, 5 runs (24 atoms, 100 k-points): from 11 s (1 step) to 18 s (4 steps) on 16 vCPUs (AMD EPYC), summing to 65 s.", "Our DFT code, r²SCAN single point with band energies, 3 runs (24 atoms, 36 k-points, bands at 48 k-points): 12 s each on 16 vCPUs (AMD EPYC), summing to 36 s.", "Together these used 27 vCPU-minutes."]}}